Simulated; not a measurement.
{"formula": "NiF2", "space_group": "P4_2/mnm", "property": "sound speeds, the Debye temperature, and rough estimates of the thermal conductivity", "method": {"name": "Christoffel's equation for sound, starting from the crystal as relaxed in rev-vdW-DF2", "program": "VASP 6.6.1", "run_in": "rev-vdW-DF2", "by_quantity": ["Debye temperature, longitudinal speed of sound, transverse speed of sound: rev-vdW-DF2, from the elastic constants"], "in_general": "The elastic constants, from strained cells in the ground state's own method, give the speeds and the Debye temperature. Cahill's model gives the conductivity of a glass, and Slack's formula a rough one for the crystal, with no scattering calculated and the anharmonicity guessed from Poisson's ratio. In our test on 51 measured crystals, with r²SCAN's elastic constants, Slack's was typically off by a factor of 2.6, either way. The ground state's own program gives the stresses. Our own scripts fit the elastic constants to them, and apply the published formulas."}, "structure": {"cell": {"a": 4.67, "c": 3.084}, "sites": [["Ni", "2a", 0, 0, 0], ["F", "4f", 0.303, 0.303, 0]], "relaxed_in": "rev-vdW-DF2", "starting_structure": "a measured one from the Crystallography Open Database"}, "values": {"longitudinal_sound_speed_of_a_polycrystal_in_km/s": 5.91, "shear_sound_speed_of_a_polycrystal_in_km/s": 2.81, "Debye_mean_of_the_sound_speeds_in_km/s": 3.07, "highest_sound_speed_in_any_direction_in_km/s": 6.72, "lowest_sound_speed_in_any_direction_in_km/s": 1.52, "acoustic_impedance_of_a_polycrystal_in_MRayl": 28.2, "Debye_temperature_from_the_elastic_constants_in_K": 409, "least_lattice_thermal_conductivity_at_300_K_by_Cahill's_model_in_W/(m_K)": 1.09, "lattice_thermal_conductivity_at_300_K_by_Slack's_formula_in_W/(m_K)": 3.2}, "notes_on_the_results": {"notes": ["Sound, from the elastic constants by VASP's rev-vdW-DF2: in a polycrystal 5.91 km/s lengthwise and 2.81 in shear, from a bulk modulus of 116 GPa, a shear modulus of 37.8 GPa and a density of 4.77 g/cm³. Its acoustic impedance is 28.2 MRayl.", "The three waves' speeds in km/s are 5.28, 4.42 and 2.87 along a; 6.59, 2.87 and 2.87 along c. Over all directions they range from 1.52 to 6.72.", "Debye temperature: 409 K, from a mean speed of 3.07 km/s, which is over the single crystal's directions and weights the slowest waves most.", "Cahill's model gives 1.09 W/(m K) at 300 K for the conductivity that its lattice would have as a glass, which is roughly the least that it could have.", "Slack's formula gives 3.2 W/(m K) at 300 K, for 6 atoms in the primitive cell and a Grüneisen parameter of 2.16, which is only guessed from Poisson's ratio, 0.35. No scattering of phonons was calculated."]}, "run_times": {"this_calculation": ["The learned potential PET-OMat, finite-difference Hessian to precondition DFT's relaxation, 5 runs (6 atoms): 12 to 15 s each on 4 vCPUs (AMD EPYC), summing to 64 s.", "VASP, rev-vdW-DF2 relaxation in a fixed cell for the elastic constants, 5 runs (6 atoms, 252 k-points, spin-polarised): from 77 s (2 steps) to 3.4 min (3 steps) on 16 vCPUs, summing to 12 min.", "Together these used 3.2 vCPU-hours."]}}